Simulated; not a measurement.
{"formula": "Mg2NbPd3Sb3", "space_group": "Cc", "property": "spin–orbit splittings at the band edges", "method": {"name": "r²SCAN with spin–orbit coupling", "program": "dft", "known_error": "In our tests on 11 semiconductors with no atom heavier than tellurium, r²SCAN's split-off energies were typically 5% under the measured ones (in Carrier and Wei, arXiv:cond-mat/0403409), while its gaps are usually too narrow, and its spin splittings have had only one test against measurement (Sakano et al., arXiv:1205.3005)."}, "notes": ["The bands, and so the gap, were made self-consistent with spin–orbit coupling, with no atom moved.", "Coordinates of k are in the reciprocal axes of the conventional cell."], "caution": "The crystal's structure or ground state is in some doubt; see the notes after the results.", "structure": {"cell": {"a": 7.694, "b": 13.292, "c": 7.675, "beta": 109.5}, "sites": [["Mg", "4a", 0, 0.0835, 0], ["Mg", "4a", 0.0039, 0.2502, 0.5001], ["Nb", "4a", 0.0044, 0.4162, 0.0012], ["Pd", "4a", 0.3677, 0.4163, 0.1228], ["Pd", "4a", 0.3814, 0.2444, 0.6231], ["Pd", "4a", 0.3853, 0.0772, 0.1325], ["Sb", "4a", 0.2467, 0.0834, 0.7534], ["Sb", "4a", 0.2541, 0.2472, 0.2493], ["Sb", "4a", 0.2554, 0.4137, 0.7478]], "relaxed_in": "r²SCAN", "starting_structure": "a calculated one from the Open Quantum Materials Database"}, "values": {"r²SCAN_gap_without_the_coupling_eV": 0.54, "r²SCAN_gap_with_the_coupling_eV": 0.52, "valence_top_at": "Γ", "conduction_bottom_at": "zone-boundary point k = (0, 1, 0)", "valence_split_off_energy_eV": 0.12, "valence_spin_splitting_meV": 0, "valence_spin_splitting_coefficient_α_eV_Å": 0.08, "conduction_spin_splitting_meV": 0, "conduction_spin_splitting_coefficient_α_eV_Å": 0.11}, "ground_state": {"method": "r²SCAN", "program": "dft", "energy_above_hull_meV_per_atom": 0, "magnetic_order": "none"}, "notes_on_the_results": {"notes": ["Without the coupling, the valence edge at Γ has three levels within 139 meV. With it, the second pair of levels there lies 98 meV lower than the first, and the third 199 meV lower. That fits one threefold level which the crystal field has split, with a split-off energy of 116 meV, though the levels' orbitals weren't examined.", "Without the coupling, the conduction edge isn't a threefold level that lies clear of the other bands, so it gets no split-off energy.", "Spins at the valence edge: the band's two branches lie within 1 meV of each other. Near Γ they part by 2αk, with a linear coefficient α of 0.08 eV Å roughly across [0 0 1] and next to nothing along it. The spins mix Rashba's pattern with Dresselhaus's. Their component along any one axis makes up at most 53% of their squared length, with each direction of k weighted by its splitting squared. Rashba's pattern makes up 29% of the spins' squared length, with the same weights.", "Spins at the conduction edge: the band's two branches lie within 1 meV of each other. Near the zone-boundary point k = (0, 1, 0) they part by 2αk, with a linear coefficient α of 0.11 eV Å along [0 1 0], 0.07 roughly along [2 0 3], and next to nothing at right angles to both. The spins mix Rashba's pattern with Dresselhaus's. Their component along any one axis makes up at most 68% of their squared length, with each direction of k weighted by its splitting squared. Rashba's pattern makes up 26% of the spins' squared length, with the same weights.", "The remaining notes are on the crystal's structure and ground state.", "Without spin–orbit coupling, a narrow gap in r²SCAN of a compound of Sb, Te, Hg or Tl can be too wide as well as too narrow."]}, "run_times": {"this_property": ["r²SCAN+SOC single point with band energies (18 atoms, 36 k-points, with a search for the band edges over many further k-points): 4.3 min on 16 vCPUs (Intel Xeon)."]}}